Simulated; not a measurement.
{"formula": "Al4Sb3As", "space_group": "P-43m", "property": "a dopant's or impurity's charge states, levels and formation energy", "of": {"defect": "Re on Al's site"}, "series": ["Guests on Al's site in Al4Sb3As (P-43m)", "Re on Al's site in different crystals"], "results": {"r²SCAN+rVV10": {"method": {"name": "r²SCAN+rVV10 supercell at one k-point, searched from several starting structures in PBEsol, corrected for its size, and set against HSE06's band edges, with the energies of the states that are stable or nearly so from a larger supercell of 96 atoms at four k-points", "program": "VASP 6.6.1 for the supercells and the alignment of the band edges, and our DFT code for the host's permittivities, gap in HSE06 and competing phases, with our own scripts for the search, the relaxations and the size correction", "known_error": "As it's run here, against 33 measured levels of 4d and 5d metals on a site (21 in Si or Ge), this method was 0.18 eV off on average, or 14% of the gap (35% at worst), and mostly too high, where guessing mid-gap is 26% off. Any that it didn't find in the gap (5) count as at its edge. That passed our mark. The tests of the method as it's run here weren't blind: the calculation, and our rules for which values count, were refined after results on those cases had been seen, though nothing was fitted to them. Formation energies were checked only for 8 interstitial 3d metals in Si, and were 0.43 eV (16%) from measured ones on average, and mostly too low.", "formation_energies": "They are VASP's, all raised by 0.10 eV, which is our DFT code's difference from it on single points at a charge of 0, each with its own elements. That is because VASP's PAW files here are lighter."}, "values": {"host_band_gap_in_HSE06_eV": 1.42, "stable_charges": [2, 1, 0, -1], "transition_levels": [{"charges": "+2/+1", "above_valence_band_eV": 0.12, "below_conduction_band_eV": 1.3}, {"charges": "+1/0", "above_valence_band_eV": 0.48, "below_conduction_band_eV": 0.94}, {"charges": "0/-1", "above_valence_band_eV": 1.34, "below_conduction_band_eV": 0.08}], "formation_energy_with_fermi_level_at_valence_band_top_eV": {"+3": 3.93, "+2": 3.04, "+1": 3.15, "0": 3.64, "-1": 4.98, "-2": 6.86}, "formation_energy_with_fermi_level_in_mid_gap_eV": 3.64, "growth_for_these_energies": {"favours_the_defect": "most", "chemical_potentials_from_elements_at_0_K_eV": {"Re": -0.21, "Al": -0.48}, "in_equilibrium_with": ["the phases into which the crystal would decompose, in its place", "elemental Sb", "solid AlSb from the Materials Project", "solid ReAl from the Materials Project"]}, "unpaired_electrons": {"+2": 2, "+1": null, "0": 0, "-1": 1}, "capture_of_a_carrier": {"check_of_the_relaxation_energy": {"method": "r²SCAN+rVV10 in VASP, on its own structures, corrected for each cell's size", "in_the_first_supercell_at_one_k_point_eV": 0.08, "in_96_atoms_with_four_k_points_eV": 0.07}, "charge_before": 1, "captures": "electron", "zero_phonon_line_eV": 0.94, "relaxation_energy_eV": 0.08, "mean_phonon_energy_meV": null, "huang_rhys_factor": null, "classical_barrier_to_nonradiative_capture_eV": null, "emission_peak_if_radiative_eV": 0.86, "emission_width_at_300_K_eV": 0.15}}, "bader_charges": {"method": "Bader's partition of r²SCAN+rVV10's density in our DFT code, on VASP's structures and spins, in units of e. They are usually much smaller than formal charges.", "by_the_cell's_charge": {"+2": {"guest": 0.22, "atom_that_it_replaces": 1.91, "nearest_neighbours": [{"element": "Sb", "count": 3, "mean_charge": -1.11, "in_the_perfect_crystal": -1.87}, {"element": "As", "count": 1, "mean_charge": -1.46, "in_the_perfect_crystal": -2.03}]}, "+1": {"guest": 0.17, "atom_that_it_replaces": 1.91, "nearest_neighbours": [{"element": "Sb", "count": 3, "mean_charge": -1.22, "in_the_perfect_crystal": -1.87}, {"element": "As", "count": 1, "mean_charge": -1.52, "in_the_perfect_crystal": -2.03}]}, "0": {"guest": 0.11, "atom_that_it_replaces": 1.91, "nearest_neighbours": [{"element": "Sb", "count": 3, "mean_charge": -1.33, "in_the_perfect_crystal": -1.87}, {"element": "As", "count": 1, "mean_charge": -1.59, "in_the_perfect_crystal": -2.03}]}, "−1": {"guest": 0.03, "atom_that_it_replaces": 1.91, "nearest_neighbours": [{"element": "Sb", "count": 3, "mean_charge": -1.4, "in_the_perfect_crystal": -1.87}, {"element": "As", "count": 1, "mean_charge": -1.72, "in_the_perfect_crystal": -2.03}]}}}, "second_code": {"method": "Our DFT code repeated the stable states in r²SCAN+rVV10 as single points on VASP's structures and spins, with its own PAW files and its own energies of the elements. It then searched each for a lower electronic state, with the spin free and the atoms held. The structures, the band edges, any change in a larger supercell and any hydrogen-like estimate are taken from the first calculation, so those aren't checked.", "levels_above_valence_band": {"(+2/+1)": {"VASP_eV": 0.12, "dft_eV": 0.12, "difference_as_percent_of_the_gap": 0.4}, "(+1/0)": {"VASP_eV": 0.48, "dft_eV": 0.5, "difference_as_percent_of_the_gap": 1.3}, "(0/−1)": {"VASP_eV": 1.34, "dft_eV": 1.35, "difference_as_percent_of_the_gap": 0.6}}, "formation_energy_from_the_elements_in_mid_gap": {"VASP_eV": 3.81, "dft_eV": 3.91, "difference_as_percent": 2.7}, "search_by_charge": {"+2": "It found no state more than 0.05 eV lower.", "+1": "It found no state more than 0.05 eV lower.", "0": "It found no state more than 0.05 eV lower.", "−1": "It found no state more than 0.05 eV lower."}}, "g0w0": {"method": "Our DFT code ran G₀W₀ from r²SCAN, without spin–orbit coupling, on the host's own cell, with a k-mesh of 4×4×4, and on the defect's closed shells, with the supercell's 48 sites and one k-point. A closed shell's quasiparticle gives the level with the atoms held, and our own code corrects that for the cell's size, taking its charge as a point. VASP's energy of the relaxation that follows is added where an electron leaves, and subtracted where one arrives. A level that takes several electrons at once is the mean of its steps. These levels weren't converged in the cell's size or checked against measurements, and a d or f level can depend strongly on the functional from which G₀W₀ starts.", "host's_gap_eV": 1.66, "levels": {"(+1/0)": {"r²SCAN+rVV10's_level_as_percent_of_HSE06's_gap": 34, "G₀W₀'s_level_above_its_valence_band_eV": 0.53, "as_percent_of_its_gap": 32, "steps": [{"from_charge": 0, "to_charge": 1, "G₀W₀'s_level_with_the_atoms_held_eV": 0.46, "r²SCAN+rVV10's_relaxation_energy_eV": 0.06, "change_in_a_larger_supercell_eV": 0.01}]}, "(0/−1)": {"r²SCAN+rVV10's_level_as_percent_of_HSE06's_gap": 94, "G₀W₀'s_level_above_its_valence_band_eV": 1.49, "as_percent_of_its_gap": 89, "steps": [{"from_charge": 0, "to_charge": -1, "G₀W₀'s_level_with_the_atoms_held_eV": 1.6, "r²SCAN+rVV10's_relaxation_energy_eV": 0.15, "change_in_a_larger_supercell_eV": 0.04}]}}}}, "HSE06": {"method": {"name": "HSE06 supercell at one k-point, with the atoms relaxed from where r²SCAN+rVV10 left them after a search in PBEsol, and also from where the other hybrid did, and corrected for its size, with r²SCAN+rVV10's changes of energy in a larger supercell of 96 atoms at four k-points", "program": "Our DFT code, after the semilocal runs in VASP 6.6.1, with our own scripts for the search, the relaxations and the size correction", "known_error": "As it's run here, against 33 measured levels of 4d and 5d metals on a site (21 in Si or Ge), this method was 0.12 eV off on average, or 10% of the gap (32% at worst), and mostly too high, where guessing mid-gap is 26% off. Any that it didn't find in the gap (6) count as at its edge. That passed our mark. The tests of the method as it's run here weren't blind: the calculation, and our rules for which values count, were refined after results on those cases had been seen, though nothing was fitted to them."}, "values": {"host_band_gap_eV": 1.42, "stable_charges": [1, 0, -1], "transition_levels": [{"charges": "+1/0", "above_valence_band_eV": 0.35, "below_conduction_band_eV": 1.07}, {"charges": "0/-1", "above_valence_band_eV": 1.28, "below_conduction_band_eV": 0.14}], "capture_of_a_carrier": {"check_of_the_relaxation_energy": {"method": "r²SCAN+rVV10 in VASP, on its own structures, corrected for each cell's size", "in_the_first_supercell_at_one_k_point_eV": 0.08, "in_96_atoms_with_four_k_points_eV": 0.07}, "charge_before": 1, "captures": "electron", "zero_phonon_line_eV": 1.07, "relaxation_energy_eV": 0.08, "mean_phonon_energy_meV": null, "huang_rhys_factor": null, "classical_barrier_to_nonradiative_capture_eV": null, "emission_peak_if_radiative_eV": 0.99, "emission_width_at_300_K_eV": 0.15}}}, "DD-RSH-CAM": {"method": {"name": "DD-RSH-CAM supercell at one k-point, with the atoms relaxed from where r²SCAN+rVV10 left them after a search in PBEsol, and corrected for its size, with r²SCAN+rVV10's changes of energy in a larger supercell of 96 atoms at four k-points", "program": "Our DFT code, after the semilocal runs in VASP 6.6.1, with our own scripts for the search, the relaxations and the size correction", "known_error": "As it's run here, against 31 measured levels of 4d and 5d metals on a site (21 in Si or Ge), this method was 0.17 eV off on average, or 13% of the gap (32% at worst), and mostly too high, where guessing mid-gap is 25% off. Any that it didn't find in the gap (6) count as at its edge. That passed our mark. It gave no value for 2 more. The tests of the method as it's run here weren't blind: the calculation, and our rules for which values count, were refined after results on those cases had been seen, though nothing was fitted to them."}, "values": {"host_band_gap_eV": 1.47, "stable_charges": [1, 0, -1], "transition_levels": [{"charges": "+1/0", "above_valence_band_eV": 0.4, "below_conduction_band_eV": 1.07}, {"charges": "0/-1", "above_valence_band_eV": 1.13, "below_conduction_band_eV": 0.34}]}}}, "agreement": "The functionals r²SCAN+rVV10, HSE06 and DD-RSH-CAM agree that this defect can turn positive (a donor level) or negative (an acceptor level), but not on its charges: in r²SCAN+rVV10 it is stable at a charge of +2, +1, 0 and −1; in HSE06 and DD-RSH-CAM at +1, 0 and −1. A level counts here however deep it is, and needn't dope the crystal. Of the levels that can be compared, (0/−1) differs most: r²SCAN+rVV10, HSE06 and DD-RSH-CAM put it 94%, 90% and 77% of the way up their gaps, and differ by 17% of the gap. These results aren't independent: the hybrids start from r²SCAN+rVV10's structures and spins, or from each other's, and try no other charge, and r²SCAN+rVV10 takes HSE06's band edges. At a charge of +1 their spins differ, with a net moment of 1 μB in r²SCAN+rVV10, 1 μB in HSE06 and 3 μB in DD-RSH-CAM. At a charge of −1 their spins differ, with a net moment of 1 μB in r²SCAN+rVV10, 1 μB in HSE06 and 5 μB in DD-RSH-CAM.", "formation_energy_from_the_elements_in_mid_gap": {"about": "The guest comes from its element at 0 K, and any atom that it replaces returns to its own, so no compound limits their chemical potentials. The Fermi level is in the middle of HSE06's gap, and each method has its own lowest charge there. The elements have r²SCAN's structures and magnetic orders in each method, but for weak moments and moves worth under 0.05 eV, and any change that r²SCAN found in a larger supercell is added in each, unless the notes on HSE06 say otherwise. Unless it's noted otherwise, the r²SCAN and rev-vdW-DF2 values are VASP's, shifted by our DFT code's difference from it on single points in r²SCAN. The HSE06 value comes from the same code and supercells as its levels, with no dispersion forces. The rev-vdW-DF2 value comes from single points in VASP on r²SCAN's structures and spins, at each charge within 0.5 eV of the lowest in r²SCAN. HSE06's and rev-vdW-DF2's formation energies haven't been checked against measurements. HSE06's value rests on elemental Re, and a hybrid is poorly suited to a metal with partly filled d bands.", "r²SCAN+rVV10": {"program": "VASP, shifted towards our DFT code", "charge": 0, "energy_eV": 3.91}, "HSE06": {"program": "our DFT code", "charge": 0, "energy_eV": 3.8, "by_charge_with_fermi_level_at_valence_band_top_eV": {"+1": 3.44, "0": 3.8, "−1": 5.08}}, "rev-vdW-DF2": {"program": "VASP, shifted towards our DFT code", "charge": 0, "energy_eV": 3.92}, "agreement": {"on_the_sign": "they agree", "spread_eV": 0.12, "spread_as_percent_of_the_mean_size": 3}}, "explaining_quantities": {"about": "These are for the first supercell, and the charges that came out stable, except those whose energy is only an estimate. Each functional relaxes from the last one's structure, and stops once it's predicted to gain under 8 meV more (16 in r²SCAN, after its first step), so distances may be a few hundredths of an Å off its own minimum, or still the last one's. One k-point can split bonds that should be equal, by as much as 6% for a soft centre in a narrow gap, and so a splitting of that size doesn't show a real distortion. A guest's move off its site may be false too. Orbitals are Kohn–Sham ones at the supercell's one k-point, which misses the band edges, and count from that functional's own valence-band top with no correction for the cell's charge, so they aren't transition levels. The nearest atoms needn't all be bonded.", "host_band_edges_on_r²SCAN+rVV10's_structure_with_the_mean_potentials_aligned": {"r²SCAN+rVV10": {"valence_band_top_eV": 0.0, "conduction_band_bottom_eV": 1.13}, "HSE06": {"valence_band_top_eV": -0.26, "conduction_band_bottom_eV": 1.17}}, "host_static_permittivity_in_r²SCAN_principal_values": [11.3, 11.3, 11.3], "r²SCAN+rVV10": {"moments_and_shares": "within VASP's atomic spheres", "nearest_atoms_of_the_replaced_atom_Å": {"As": [2.51], "Sb": [2.65, 2.65, 2.65]}, "by_charge": {"+2": {"nearest_atoms_Å": {"As": [2.45], "Sb": [2.6, 2.61, 2.61]}, "guest_off_its_site_Å": 0.09, "largest_move_of_a_host_atom_Å": 0.1, "the_cell's_moment_μB": 2, "moment_on_the_guest_μB": 1.56, "highest_filled_orbital": {"eV": -0.5, "percent_on_the_guest": 18}, "lowest_empty_orbital": {"eV": 0.26, "percent_on_the_guest": 75}}, "+1": {"is_settled": false, "nearest_atoms_Å": {"As": [2.44], "Sb": [2.6, 2.61, 2.61]}, "guest_off_its_site_Å": 0.09, "largest_move_of_a_host_atom_Å": 0.09, "the_cell's_moment_μB": 1, "moment_on_the_guest_μB": 0.81, "highest_filled_orbital": {"eV": 0.04, "percent_on_the_guest": 71}, "lowest_empty_orbital": {"eV": 0.46, "percent_on_the_guest": 76}}, "0": {"nearest_atoms_Å": {"As": [2.44], "Sb": [2.59, 2.6, 2.61]}, "guest_off_its_site_Å": 0.05, "largest_move_of_a_host_atom_Å": 0.08, "the_cell's_moment_μB": 0, "highest_filled_orbital": {"eV": 0.26, "percent_on_the_guest": 73}, "lowest_empty_orbital": {"eV": 1.1, "percent_on_the_guest": 60}}, "-1": {"nearest_atoms_Å": {"As": [2.45], "Sb": [2.6, 2.61, 2.61]}, "guest_off_its_site_Å": 0.18, "largest_move_of_a_host_atom_Å": 0.13, "the_cell's_moment_μB": 1, "moment_on_the_guest_μB": 0.55, "highest_filled_orbital": {"eV": 0.82, "percent_on_the_guest": 59}, "lowest_empty_orbital": {"eV": 1.46, "percent_on_the_guest": 54}}}}, "HSE06": {"moments_and_shares": "Hirshfeld's and Voronoi's, in our DFT code", "nearest_atoms_of_the_replaced_atom_Å": {"As": [2.51], "Sb": [2.65, 2.65, 2.65]}, "by_charge": {"+1": {"no_atom_moved_in_this_functional": true, "nearest_atoms_Å": {"As": [2.45], "Sb": [2.6, 2.61, 2.61]}, "guest_off_its_site_Å": 0.09, "largest_move_of_a_host_atom_Å": 0.09, "the_cell's_moment_μB": 1, "moment_on_the_guest_μB": 0.84, "highest_filled_orbital": {"eV": -0.17, "percent_on_the_guest": 38}, "lowest_empty_orbital": {"eV": 0.96, "percent_on_the_guest": 55}}, "0": {"nearest_atoms_Å": {"As": [2.43], "Sb": [2.59, 2.59, 2.6]}, "guest_off_its_site_Å": 0.06, "largest_move_of_a_host_atom_Å": 0.09, "the_cell's_moment_μB": 0, "highest_filled_orbital": {"eV": 0.07, "percent_on_the_guest": 44}, "lowest_empty_orbital": {"eV": 1.48, "percent_on_the_guest": 36}}, "-1": {"nearest_atoms_Å": {"As": [2.44], "Sb": [2.59, 2.59, 2.6]}, "guest_off_its_site_Å": 0.19, "largest_move_of_a_host_atom_Å": 0.16, "the_cell's_moment_μB": 1, "moment_on_the_guest_μB": 0.6, "highest_filled_orbital": {"eV": 0.77, "percent_on_the_guest": 36}, "lowest_empty_orbital": {"eV": 1.83, "percent_on_the_guest": 27}}}}, "DD-RSH-CAM": {"moments_and_shares": "Hirshfeld's and Voronoi's, in our DFT code", "nearest_atoms_of_the_replaced_atom_Å": {"As": [2.51], "Sb": [2.65, 2.65, 2.65]}, "by_charge": {"+1": {"nearest_atoms_Å": {"As": [2.48], "Sb": [2.65, 2.65, 2.66]}, "guest_off_its_site_Å": 0.22, "largest_move_of_a_host_atom_Å": 0.19, "the_cell's_moment_μB": 3, "moment_on_the_guest_μB": 2.53, "highest_filled_orbital": {"eV": -0.15, "percent_on_the_guest": 19}, "lowest_empty_orbital": {"eV": 0.96, "percent_on_the_guest": 31}}, "0": {"nearest_atoms_Å": {"As": [2.43], "Sb": [2.58, 2.59, 2.59]}, "guest_off_its_site_Å": 0.05, "largest_move_of_a_host_atom_Å": 0.09, "the_cell's_moment_μB": 0, "highest_filled_orbital": {"eV": -0.06, "percent_on_the_guest": 39}, "lowest_empty_orbital": {"eV": 1.57, "percent_on_the_guest": 35}}, "-1": {"nearest_atoms_Å": {"As": [2.54], "Sb": [2.73, 2.73, 2.74]}, "guest_off_its_site_Å": 0.16, "largest_move_of_a_host_atom_Å": 0.19, "the_cell's_moment_μB": 5, "moment_on_the_guest_μB": 3.7, "highest_filled_orbital": {"eV": 0.47, "percent_on_the_guest": 27}, "lowest_empty_orbital": {"eV": 1.99, "percent_on_the_guest": 15}}}}}, "structure": {"host": {"relaxed_in": "r²SCAN+rVV10", "relaxed_by": "our DFT code", "cell": {"a": 6.035}, "sites": [["Al", "4e", 0.2401, 0.2401, 0.2401], ["Sb", "3c", 0, 0.5, 0.5], ["As", "1a", 0, 0, 0]], "starting_structure": "an ordered model of a disordered alloy, made by putting other elements into a structure from the Materials Project or the Crystallography Open Database and relaxing it with the learned potential PET-OMat"}, "defect_in_r²SCAN+rVV10": {"supercell_vectors_Å": [[-6.035, -6.035, 6.035], [-6.035, 6.035, 6.035], [-6.035, 0.0, -12.07]], "the_16_nearest_atoms_from_the_guest_by_charge_Å": {"+2": [["As", -1.42, -1.41, -1.41], ["Sb", -1.33, 1.58, 1.58], ["Sb", 1.58, -1.33, 1.59], ["Sb", 1.57, 1.59, -1.34], ["Al", 0.08, -2.87, -2.88], ["Al", -2.89, 0.09, -2.87], ["Al", -2.9, -2.87, 0.09], ["Al", 3.21, -2.84, 0.01], ["Al", 0.0, -2.84, 3.21], ["Al", -2.84, 3.2, 0.0], ["Al", -0.03, 3.21, -2.84], ["Al", 3.2, 0.01, -2.85], ["Al", -2.86, 0.01, 3.21], ["Al", 3.21, 3.22, 0.11], ["Al", 0.11, 3.22, 3.22], ["Al", 3.23, 0.11, 3.23]], "+1, not settled": [["As", -1.41, -1.42, -1.4], ["Sb", 1.57, -1.34, 1.58], ["Sb", -1.34, 1.58, 1.58], ["Sb", 1.58, 1.59, -1.34], ["Al", -2.87, 0.07, -2.86], ["Al", 0.08, -2.88, -2.86], ["Al", -2.87, -2.88, 0.09], ["Al", 0.01, 3.19, -2.83], ["Al", -2.84, 3.19, 0.02], ["Al", 3.2, 0.01, -2.83], ["Al", 0.04, -2.84, 3.2], ["Al", 3.2, -2.84, 0.04], ["Al", -2.84, 0.01, 3.21], ["Al", 3.21, 3.19, 0.09], ["Al", 0.1, 3.19, 3.21], ["Al", 3.22, 0.07, 3.21]], "0": [["As", -1.4, -1.42, -1.41], ["Sb", -1.38, 1.54, 1.56], ["Sb", 1.56, -1.39, 1.55], ["Sb", 1.57, 1.55, -1.39], ["Al", -2.87, 0.03, -2.87], ["Al", 0.04, -2.89, -2.87], ["Al", -2.87, -2.89, 0.04], ["Al", -2.85, 3.16, 0.02], ["Al", 0.02, 3.16, -2.85], ["Al", 0.02, -2.87, 3.17], ["Al", -2.86, 0.0, 3.17], ["Al", 3.17, -2.87, 0.01], ["Al", 3.18, 0.01, -2.87], ["Al", 0.04, 3.15, 3.16], ["Al", 3.17, 3.15, 0.04], ["Al", 3.17, 0.03, 3.16]], "-1": [["As", -1.45, -1.4, -1.39], ["Sb", 1.62, -1.23, 1.62], ["Sb", -1.27, 1.61, 1.61], ["Sb", 1.62, 1.63, -1.24], ["Al", 0.09, -2.8, -2.79], ["Al", -2.84, 0.12, -2.81], ["Al", -2.84, -2.81, 0.13], ["Al", 0.1, -2.74, 3.22], ["Al", 3.22, -2.75, 0.12], ["Al", 0.11, 3.23, -2.74], ["Al", 3.23, 0.13, -2.75], ["Al", -2.77, 3.24, 0.14], ["Al", -2.78, 0.13, 3.23], ["Al", 0.08, 3.24, 3.23], ["Al", 3.23, 0.1, 3.25], ["Al", 3.24, 3.25, 0.09]]}}}, "notes": {"on all the methods": ["Charges from +4 to −4 were calculated, in a supercell of 48 atoms whose images lie 10.5 Å apart. There, at one mean-value k-point, away from Γ, VASP relaxed 62 defect structures with PBEsol, and then, with r²SCAN+rVV10, the best at each charge that the defect held. A relaxation stops, often at its first step in the second functional, once it is predicted to gain under 4 meV more in the first or 8 meV in the second (16 after its first step), and that gain is counted. One that runs out of steps may have up to 50 meV left. The size correction (after Kumagai and Oba) uses a static permittivity of 11.3. Of the structures in PBEsol, 20 began from random distortions, at charges of +2, +1, 0, −1 and −2. Where PBEsol left other forms near the best there, the lowest few were relaxed in r²SCAN+rVV10 too. That stage found no clearly lower state that is counted. At the end the best structure was also tried with the net moment that a hybrid had found in a first pass: 3 μB at +1 and 5 μB at −1. Each was relaxed in r²SCAN+rVV10 in the first supercell and, if it was sound there, in the larger one, which decides. At +1 and −1 it gave no clearly lower state that is counted in r²SCAN+rVV10.", "Only the nearest neighbours are listed, so longer bonds may be left out.", "Every value leaves out spin–orbit coupling, which in r²SCAN+rVV10 narrows the host's gap by 0.18 eV (16%). It is strong in the 5d shell of Re, so any level or spin that involves that shell is less sure.", "The host was relaxed with its symmetry kept. On a coarser k-mesh that both codes took, VASP's gap with the supercell's PAW files differs from our DFT code's in HSE06 by +0.018 eV (+1.3%), and in DD-RSH-CAM by +0.088 eV (+6.0%). The conduction-band bottom is set by our DFT code's gap, so depths below it from VASP's cells would change by as much against VASP's own.", "DD-RSH-CAM's share of exact exchange comes from the electronic permittivity in r²SCAN, and wasn't made self-consistent. Fitted to the screening in the random-phase approximation on r²SCAN's bands, its inverse range is 1.16 Å⁻¹.", "The search can still miss a lower structure. In 91 settled defects of a random sample, twelve further random starting structures at each charge that they held lowered the least energy at some Fermi level by over 0.1 eV in 11, in r²SCAN's first supercell. The median of those falls was 0.4 eV (17% of the gap), and the largest 1.9 eV. Counting unstable charges too, 27 of 424 states fell by over 0.1 eV. This record's values include no such further random structures.", "To scale any error here, 0.1 eV is 7% of this crystal's gap in HSE06. The tests and other runs of ours that the methods' notes cite mostly used earlier builds of the programs."], "on r²SCAN+rVV10": ["Aligned by the mean electrostatic potential, HSE06's valence-band top lies 0.26 eV below r²SCAN+rVV10's, and its conduction-band bottom 0.04 eV above r²SCAN+rVV10's, whose gap is 1.13 eV with the supercell's settings. Unless it is said below, a deep level stays put while those edges move, so its depth changes by that edge's shift.", "With r²SCAN+rVV10, VASP also relaxed the states that are stable or nearly so in a larger supercell, of 96 atoms whose images lie 14.8 Å apart, and corrected them likewise. That changed their energies by −0.31 eV at +2, −0.24 eV at +1, −0.24 eV at 0 and −0.20 eV at −1. In that cell they and the perfect crystal were last relaxed with four k-points in place of one, which by itself changed their energies by up to 0.07 eV. The results include those changes, while the structures and the relaxation that follows a capture are the first cell's. Any other charge takes the change of the nearest one that was repeated. Counting from the valence-band top, the first cell alone gave (+2/+1) at 0.06 eV; (+1/0) at 0.48 eV; (0/−1) at 1.31 eV. A still larger cell might move the formation energy by up to as much again, either way.", "At a charge of +2, with two unpaired electrons and 85% of the atoms' spin on one Re, it has 1 As at 2.45 Å and 3 Sb at 2.61 Å, where Al had 1 As at 2.51 Å and 3 Sb at 2.65 Å. At a charge of +1, with one unpaired electron and 85% of the atoms' spin on one Re, it has 1 As at 2.44 Å and 3 Sb at 2.61 Å, where Al had 1 As at 2.51 Å and 3 Sb at 2.65 Å. At a charge of 0, it has 1 As at 2.44 Å and 3 Sb at 2.60 Å, where Al had 1 As at 2.51 Å and 3 Sb at 2.65 Å. At a charge of −1, with one unpaired electron and 74% of the atoms' spin on one Re, it has 1 As at 2.45 Å and 3 Sb at 2.61 Å, where Al had 1 As at 2.51 Å and 3 Sb at 2.65 Å.", "These energies put the crystal 26 meV per atom above its competing phases of other formulas, which is within the functional's error, so it is taken as level with them, which narrows the chemical potentials' range or fixes them.", "At a charge of +1 the defect can capture an electron from the conduction-band bottom, which frees 0.94 eV. The atoms then move, by 1.2 amu^½ Å in mass-weighted distance, and give 0.08 eV to phonons, so the emission peaks at 0.86 eV. Of that relaxation, 0.02 eV is the correction for the cell's size, mostly for the ions' polarisation beyond it. The motion and its forces are only those within the cell. They relax too little within the cell for the phonons' energy to be told from noise, but by a classical estimate the band is 0.15 eV wide at half its height at 300 K. As it came, that energy is 31 meV, for a Huang–Rhys factor of 2.5, which is only for information. The two states' parabolas cross 2.4 eV up, which is the classical barrier to capture without light. Any error in HSE06's gap passes into these energies. This isn't the light of a transition within Re's own d or f shells, which wasn't calculated. With so little relaxation the barrier can't be told from noise either. In our tests of an earlier version of this method in GaN, emission peaks were 0.15 to 0.9 eV too low, or 4 to 26% of its gap.", "Where Re has a partly filled d or f shell, its levels are less sure, since r²SCAN misplaces such a shell. The spin isn't settled, since in the first supercell, with three unpaired electrons the charge of +1 lies only about 0.08 eV higher than with one. That near the valence-band top, and at so high a charge, (+2/+1) may not lie in the gap at all, given the error of the correction for the cell's size.", "With the Fermi level at the valence-band top, the formation energy is 4.58 eV at a charge of +4 and 9.25 eV at −3. By these runs those charges are never stable, and in a larger cell the defect may not keep them.", "At a charge of +3, where it isn't stable, the last carriers may be the band's own, which only so small a cell holds near the defect. The level (+2/+1) lies inside r²SCAN's own valence band, and would leave the gap if it moved with that edge to HSE06's. The level (0/−1) lies so near the conduction-band bottom that the charge −1 may not be stable.", "The chemical potentials rest on energies at 0 K in r²SCAN+rVV10, by our DFT code, of the elements, the host and any competing phases, each relaxed within its symmetry and searched for lower magnetic states in small cells. Those phases were picked from lists of known and predicted crystals by earlier calculations and learned potentials' estimates, so one may have been missed. Unmeasured cells that seem to be only the host with a little of the guest weren't counted."], "on HSE06": ["Our DFT code then relaxed the perfect cell and 14 of the defect's structures in HSE06, on the same lattice but without dispersion forces. The perfect cell's atoms moved by up to 0.01 Å, which gained 0.00 eV, and the defect's structures were given the same moves beforehand. The valence-band top and the gap of 1.42 eV are HSE06's by our DFT code for the crystal's own cell, whose atoms were relaxed likewise, but on a k-mesh and with its symmetry kept. That hardly changed the gap.", "At each structure's end our DFT code searched for a lower electronic state, with the net spin free. The atoms were held in that search, so it can miss a state that is lower only once they have moved. At a charge of +4 it found a state 0.03 eV lower, with a net moment of 0.0 μB, which isn't counted, since a carrier is in a band or a wide orbital there, which gains too much by exchange with itself in so small a cell.", "At a charge of +1 the defect was also relaxed from the structure and spin that it has in DD-RSH-CAM, which gave no clearly lower state that it holds tightly. At a charge of −1 the defect was also relaxed from the structure and spin that it has in DD-RSH-CAM, which gave a lower state than it had until then.", "With r²SCAN+rVV10, VASP also relaxed the states that are stable or nearly so in a larger supercell, of 96 atoms whose images lie 14.8 Å apart, and corrected them likewise. That changed their energies by −0.31 eV at +2, −0.24 eV at +1, −0.24 eV at 0 and −0.20 eV at −1. In that cell they and the perfect crystal were last relaxed with four k-points in place of one, which by itself changed their energies by up to 0.07 eV. HSE06 wasn't run in that cell, and its energies at those charges are given the same changes. Any other charge takes the change of the nearest one that was repeated.", "As the Fermi level rises through the gap, the defect's charge goes from +1 to 0, then −1. (+1/0) lies 0.35 eV above the valence-band top and 1.07 eV below the conduction-band bottom. (0/−1) lies 1.28 eV above the valence-band top and 0.14 eV below the conduction-band bottom.", "Counting from the valence-band top, the study from r²SCAN+rVV10's energies, in the same gap, has (+2/+1) at 0.12 eV; (+1/0) at 0.48 eV; (0/−1) at 1.34 eV.", "At a charge of +1, with one unpaired electron and 83% of the atoms' spin on one Re, it has 1 As at 2.45 Å and 3 Sb at 2.60 Å, where Al had 1 As at 2.52 Å and 3 Sb at 2.65 Å. At a charge of 0, it has 1 As at 2.43 Å and 3 Sb at 2.59 Å, where Al had 1 As at 2.52 Å and 3 Sb at 2.65 Å. At a charge of −1, with one unpaired electron and 60% of the atoms' spin on one Re, it has 1 As at 2.44 Å and 3 Sb at 2.59 Å, where Al had 1 As at 2.52 Å and 3 Sb at 2.65 Å.", "The defect's own relaxation in HSE06 gained 0.02 eV at +4, 0.01 eV at +3, 0.00 eV at +2, 0.00 eV at +1, 0.00 eV at 0, 0.00 eV at −1, 0.01 eV at −2 and 0.01 eV at −3.", "At a charge of +1 the defect can capture an electron from the conduction-band bottom, which frees 1.07 eV. The atoms then move, by 1.1 amu^½ Å in mass-weighted distance, and give 0.08 eV to phonons, so the emission peaks at 0.99 eV. Of that relaxation, 0.02 eV is the correction for the cell's size, mostly for the ions' polarisation beyond it. The motion and its forces are only those within the cell. They relax too little within the cell for the phonons' energy to be told from noise, but by a classical estimate the band is 0.15 eV wide at half its height at 300 K. As it came, that energy is 33 meV, for a Huang–Rhys factor of 2.3, which is only for information. The two states' parabolas cross 3.3 eV up, which is the classical barrier to capture without light. Any error in HSE06's gap passes into these energies. This isn't the light of a transition within Re's own d or f shells, which wasn't calculated. With so little relaxation the barrier can't be told from noise either. This hybrid's light, as it's calculated here, wasn't checked against measurement.", "Where Re has a partly filled d or f shell, its levels are less sure, since its starting structures and spins come from semilocal functionals, and a hybrid too can misplace such a shell."], "on DD-RSH-CAM": ["Our DFT code then relaxed the perfect cell and twelve of the defect's structures in DD-RSH-CAM, on the same lattice but without dispersion forces. The perfect cell's atoms hardly moved. The valence-band top and the gap of 1.47 eV are DD-RSH-CAM's by our DFT code for the crystal's own cell, whose atoms were relaxed likewise, but on a k-mesh and with its symmetry kept. That hardly changed the gap. DD-RSH-CAM's share of exact exchange falls from 100% at short range to 10% at long range, which is the inverse of the crystal's electronic permittivity, and is half way between at 0.4 Å.", "At each structure's end our DFT code searched for a lower electronic state, with the net spin free. The atoms were held in that search, so it can miss a state that is lower only once they have moved. At a charge of +4 it found a state 0.13 eV lower, with a net moment of 0.0 μB, which isn't counted, since a carrier is in a band or a wide orbital there, which gains too much by exchange with itself in so small a cell. At a charge of −1 the state that counts is that search's, with five unpaired electrons, and lies 0.38 eV below the state with three unpaired electrons from which the search began, which is part of its gain on relaxing.", "With r²SCAN+rVV10, VASP also relaxed the states that are stable or nearly so in a larger supercell, of 96 atoms whose images lie 14.8 Å apart, and corrected them likewise. That changed their energies by −0.31 eV at +2, −0.24 eV at +1, −0.24 eV at 0 and −0.20 eV at −1. In that cell they and the perfect crystal were last relaxed with four k-points in place of one, which by itself changed their energies by up to 0.07 eV. DD-RSH-CAM wasn't run in that cell, and its energies at those charges are given the same changes. Any other charge takes the change of the nearest one that was repeated. But the hybrid's state takes −0.20 eV at +1 and −0.06 eV at −1 instead, which is r²SCAN+rVV10's change for another of its structures or spins.", "As the Fermi level rises through the gap, the defect's charge goes from +1 to 0, then −1. (+1/0) lies 0.40 eV above the valence-band top and 1.07 eV below the conduction-band bottom. (0/−1) lies 1.13 eV above the valence-band top and 0.34 eV below the conduction-band bottom.", "Counting from the valence-band top, the study from r²SCAN+rVV10's energies, in HSE06's gap of 1.4 eV, has (+2/+1) at 0.12 eV; (+1/0) at 0.48 eV; (0/−1) at 1.34 eV. That puts (+2/+1) 1.30 eV, (+1/0) 0.94 eV and (0/−1) 0.08 eV below HSE06's conduction-band bottom.", "At a charge of +1, with three unpaired electrons and 84% of the atoms' spin on one Re, it has 1 As at 2.48 Å and 3 Sb at 2.65 Å, where Al had 1 As at 2.51 Å and 3 Sb at 2.65 Å. At a charge of 0, it has 1 As at 2.43 Å and 3 Sb at 2.59 Å, where Al had 1 As at 2.51 Å and 3 Sb at 2.65 Å. At a charge of −1, with five unpaired electrons and 74% of the atoms' spin on one Re, it has 1 As at 2.54 Å and 3 Sb at 2.73 Å, where Al had 1 As at 2.51 Å and 3 Sb at 2.65 Å.", "In DD-RSH-CAM some of the charge is in a band at a charge of +3, so that state is left out.", "The defect's own relaxation in DD-RSH-CAM gained 0.01 eV at +4, 0.00 eV at +2, 0.00 eV at +1, 0.00 eV at 0, 0.39 eV at −1, 0.01 eV at −2 and 0.01 eV at −3.", "Where Re has a partly filled d or f shell, its levels are less sure, since its starting structures and spins come from semilocal functionals, and a hybrid too can misplace such a shell."]}, "run_times": ["HSE06 single point, with a search for lower states, in our DFT code, 2 runs (48 atoms): 93 to 194 s each on 8 vCPUs (AMD EPYC, Intel Xeon).", "HSE06 relaxation, with a search for lower states, in our DFT code, 15 runs (48 atoms): 167 to 3,210 s each on 8 vCPUs (AMD EPYC, Intel Xeon).", "HSE06 band edges of the host in our DFT code, 2 runs (8 atoms): 10 to 18 s each on 16 vCPUs (Intel Xeon).", "HSE06 relaxation of the host's own cell in our DFT code (8 atoms): 12 s on 8 vCPUs (Intel Xeon).", "DD-RSH-CAM single point, with a search for lower states, in our DFT code (48 atoms): 481 s on 8 vCPUs (Intel Xeon).", "DD-RSH-CAM relaxation, with a search for lower states, in our DFT code, 13 runs (48 atoms): 150 to 2,017 s each on 8 vCPUs (AMD EPYC, Intel Xeon).", "DD-RSH-CAM band edges of the host in our DFT code, 2 runs (8 atoms): 21 to 41 s each on 16 vCPUs (Intel Xeon).", "DD-RSH-CAM relaxation of the host's own cell in our DFT code (8 atoms): 22 s on 8 vCPUs (Intel Xeon).", "HSE06 single point of a reference in our DFT code, 2 runs (1 to 2 atoms): 9 to 20 s each on 8 vCPUs (AMD EPYC).", "r²SCAN+rVV10 single point, with a search for lower states, in our DFT code, 5 runs (48 atoms): 65 to 172 s each on 8 vCPUs (AMD EPYC, Intel Xeon).", "r²SCAN+rVV10 single point of a reference in our DFT code, 2 runs (1 to 2 atoms): 4 to 6 s each on 8 vCPUs (AMD EPYC).", "G₀W₀ of the host in our DFT code (8 atoms): 26 s on 16 vCPUs (Intel Xeon).", "G₀W₀ of a doped supercell in our DFT code (48 atoms): 71 s on 16 vCPUs (Intel Xeon)."]}